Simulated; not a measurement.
{"formula": "SrSiO3", "space_group": "P2_1/c", "property": "electronic permittivity and Born charges", "method": {"name": "HSE06 perturbation theory, with the ions held, on the structure from r²SCAN", "program": "dft", "known_error": "In our tests of HSE06 on 19 crystals without moments, the electronic permittivity was typically 2% from the measured one, and at worst 35% too low."}, "notes": ["The indices and the reflectance, at normal incidence, hold well below the gap and above the vibrations, and the polarisability is by Clausius and Mossotti's relation. A single permittivity is a mean over directions, and the single index and the reflectance follow from the mean electronic permittivity. The principal indices are listed lowest first, and the birefringence is their spread.", "Tensors have x along a and y in the plane of a and b, and a Born tensor is that of the atom at its site's listed position, with a row for each direction of the field. An element's sites are numbered in the structure's order.", "The structure's stability wasn't tested in HSE06.", "The remaining notes are on the crystal's structure and ground state.", "The measured crystal that matches it was made under high pressure, and may be only metastable at normal pressure.", "A real form can lie above another if it is made at high pressure or temperature. DFT can also misrank two forms, as r²SCAN puts rutile above anatase, and hcp Co above bcc.", "The gap in r²SCAN is typically 20 to 30% too narrow, by our tests."], "caution": "The crystal's structure or ground state is in some doubt; see the notes after the results.", "values": {"electronic_permittivity": 2.76, "refractive_index": 1.66, "principal_refractive_indices": [1.658, 1.66, 1.662], "birefringence": 0.005, "reflectance_below_the_gap": 0.062, "electronic_polarisability_Å3_per_formula_unit": 6.02, "electronic_permittivity_tensor": [[2.75, 0, -0.01], [0, 2.76, 0], [-0.01, 0, 2.76]], "born_charges_e": [{"site": "Sr1", "mean": 2.5, "tensor": [[2.59, -0.08, -0.05], [-0.08, 2.51, 0], [0.04, -0.02, 2.41]]}, {"site": "Sr2", "mean": 2.48, "tensor": [[2.46, 0, -0.09], [-0.05, 2.4, -0.03], [-0.16, -0.06, 2.59]]}, {"site": "Si1", "mean": 3.06, "tensor": [[3.07, -0.06, 0.06], [-0.01, 3.11, -0.06], [0.13, 0.12, 2.98]]}, {"site": "Si2", "mean": 3.06, "tensor": [[3.02, -0.04, 0.04], [0.02, 3.0, 0], [-0.12, 0.24, 3.15]]}, {"site": "O1", "mean": -1.83, "tensor": [[-1.81, 0.32, -0.23], [0.27, -2.1, 0.17], [-0.22, 0.21, -1.57]]}, {"site": "O2", "mean": -1.85, "tensor": [[-1.79, -0.39, -0.01], [-0.33, -2.22, -0.03], [-0.01, -0.07, -1.54]]}, {"site": "O3", "mean": -1.9, "tensor": [[-2.77, -0.24, 0.21], [-0.24, -1.39, -0.01], [0.23, -0.04, -1.54]]}, {"site": "O4", "mean": -1.84, "tensor": [[-1.32, 0.36, -0.3], [0.36, -1.85, 0.49], [-0.35, 0.49, -2.35]]}, {"site": "O5", "mean": -1.83, "tensor": [[-1.54, -0.09, 0.02], [-0.05, -2.01, -0.26], [0.08, -0.15, -1.93]]}, {"site": "O6", "mean": -1.85, "tensor": [[-1.9, 0.03, 0.36], [0.05, -1.45, 0.12], [0.38, 0.11, -2.2]]}]}, "measured": ["Measured on SrSiO3 (monoclinic): refractive index 1.637 (at 589 nm, larger of two listed indices)."], "structure": {"cell": {"a": 7.476, "b": 6.079, "c": 13.487, "beta": 117}, "sites": [["Sr", "4e", 0.2151, 0.0994, 0.1256], ["Sr", "4e", 0.2565, 0.5907, 0.3404], ["Si", "4e", 0.1586, 0.0881, 0.4081], ["Si", "4e", 0.4505, 0.6498, 0.1183], ["O", "4e", 0.0122, 0.6163, 0.8529], ["O", "4e", 0.0564, 0.176, 0.8997], ["O", "4e", 0.3072, 0.0898, 0.3441], ["O", "4e", 0.318, 0.0596, 0.5422], ["O", "4e", 0.3979, 0.629, 0.5471], ["O", "4e", 0.4333, 0.6737, 0.2312]], "relaxed_in": "r²SCAN", "starting_structure": "a measured one from the Crystallography Open Database"}, "ground_state": {"method": "r²SCAN", "program": "dft", "energy_above_hull_meV_per_atom": 26, "magnetic_order": "none"}, "notes_on_the_results": {"notes": ["The remaining notes are on the crystal's structure and ground state.", "The crystal lies 26 meV per atom above another structure of this formula, a measured one (COD 2006166) in space group C2/c."]}, "run_times": {"this_property": ["HSE06 single point (40 atoms, 9 k-points): 52 s on 16 vCPUs (Intel Xeon).", "HSE06 DFPT permittivity and Born charges with their ground state (40 atoms, 9 k-points): 9.4 min on 32 vCPUs (AMD EPYC).", "Together these used 5.2 vCPU-hours."]}}